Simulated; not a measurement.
{"formula": "KNbMoO6", "space_group": "P3", "property": "band gap", "method": {"name": "HSE06, without phonons or spin–orbit coupling, but for the values that name the coupling", "program": "dft"}, "structure": {"cell": {"a": 5.273, "c": 5.829}, "sites": [["K", "1a", 0, 0, 0], ["Nb", "1b", "1/3", "2/3", 0.4422], ["Mo", "1c", "2/3", "1/3", 0.5413], ["O", "3d", 0.3959, 0.0041, 0.6834], ["O", "3d", 0.4012, 0.3855, 0.3065]], "relaxed_in": "r²SCAN", "starting_structure": "a calculated one from the Alexandria database"}, "values": {"band_gap_eV": 4.71, "gap_type": "indirect", "valence_top_at": "Γ", "conduction_bottom_at": "M", "least_direct_gap_eV": 4.75, "least_direct_gap_at": "M", "band_gap_with_spin_orbit_eV": 4.7}, "ground_state": {"method": "r²SCAN", "program": "dft", "energy_above_hull_meV_per_atom": 48, "band_gap_eV": 3.66, "magnetic_order": "none"}, "notes_on_the_results": {"notes": ["The gap with spin–orbit coupling is HSE06's, less the 0.01 eV that the coupling takes from the gap in r²SCAN on this structure."], "on_the_method": {"known_error": "In our tests on 35 oxides of early transition metals to which it gave over 4 eV, HSE06's gap was always wider than the measured one, mostly an edge of absorption, by 1.0 eV on average."}}, "run_times": {"this_property": ["HSE06 single point with band energies (9 atoms, 4×4×4 k-mesh, bands at 3 k-points): 20 s on 16 vCPUs (Intel Xeon).", "r²SCAN+SOC single point with band energies (9 atoms, 81 k-points, with a search for the band edges over many further k-points): 19 s on 16 vCPUs (Intel Xeon).", "Together these used 10 vCPU-minutes.", "Of these, the runs added for a study of the band edges with spin–orbit coupling (methods run: r²SCAN+SOC) used 5.1 vCPU-minutes.", "A calculation may also rest on runs that weren't added for it."]}}